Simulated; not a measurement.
{"formula": "HgFe2Cl8", "space_group": "C2/m", "property": "relaxed structure and formation energy", "method": {"name": "r²SCAN+U+rVV10 (U = 2.5 eV on Fe)", "program": "dft", "known_error": "On oxides and halides with a U in our tests, it missed measured formation enthalpies by 0.03 eV per atom and volumes by 2% on average. Its competing phases and elements may have used any of our builds. Put on one zero, their energies agreed within 0.13 meV per atom in nine of ten, but about one magnetic run in fifty ended in another state."}, "notes": ["A learned potential took the relaxation's first steps, and DFT finished it. No distortion of lower symmetry was looked for, except any that an order of spins or orbitals brings, so the crystal may be unstable against one.", "The values with spin–orbit coupling rest on a further run, with no atom moved and the spins started along c. All the others leave it out.", "The hull is built from a list of measured and predicted phases of these elements, in the same method. Most of those were relaxed by a learned potential and then loosely by DFT, which in a few left the potential's cell as it was.", "The energies of the metals with a U, and of O₂, F₂ and Cl₂, each have a shift that is fitted to measured formation enthalpies.", "A label such as Cl1 counts that element's sites, in the structure's order.", "The formation energy is relative to solid Hg, Fe's fitted energy and Cl₂'s fitted energy.", "Our list of phases has no other structure of this formula, so none was compared.", "Its gap is called direct or indirect in the zone of the magnetic cell, which is twice as large as the crystal's primitive cell and folds its bands.", "In our tests on five chlorides and bromides, the gap in r²SCAN with a U was up to 1.5 eV too narrow.", "r²SCAN+U+rVV10 can choose the wrong magnetic order, or give one to a crystal that really has none."], "values": {"formation_energy_eV_per_atom": -0.906, "energy_above_hull_meV_per_atom": 71, "band_gap_eV": 2.38, "gap_is_direct": false, "least_direct_gap_eV": 2.39, "density_g_per_cm3": 3.37, "volume_Å3_per_atom": 26.72, "magnetic_order": "antiferromagnetic", "kind_of_order_is_decided_in_this_method": true, "net_moment_μB_per_formula_unit": 0.0, "formation_energy_with_spin_orbit_eV_per_atom": -0.902, "band_gap_with_spin_orbit_eV": 2.36, "dimensions_of_bonding": 1, "is_polar": false, "nearest_neighbours_Å": {"Fe–Cl": 2.15, "Hg–Cl": 2.68}, "neighbours": {"Hg": "6 Cl (4 at 2.68 and 2 at 2.69 Å) [HgCl₆ octahedron, angles 81 to 99°]", "Fe": "4 Cl (1 at 2.15, 1 at 2.23 and 2 at 2.25 Å) [FeCl₄ tetrahedron, angles 101 to 113°]", "Cl1": "1 Fe at 2.23 Å and 1 Hg at 2.69 Å (Fe–Cl–Hg 123°)", "Cl2": "1 Fe at 2.15 Å", "Cl3": "1 Fe at 2.25 Å and 1 Hg at 2.68 Å (Fe–Cl–Hg 87°)"}, "shortest_distances_of_other_pairs_Å": {"Hg–Fe": 3.42}, "lowest_mixture_of_other_formulas": [{"formula": "FeCl3", "space_group": "R-3", "share_of_atoms": 0.727, "formation_energy_eV_per_atom": -1.054, "structure_is_from": "the Materials Project"}, {"formula": "HgCl2", "space_group": "Pnma", "share_of_atoms": 0.273, "formation_energy_eV_per_atom": -0.77, "structure_is_from": "the Materials Project"}], "energy_above_that_mixture_meV_per_atom": 71}, "structure": {"cell": {"a": 12.952, "b": 7.408, "c": 6.156, "beta": 95.43}, "sites": [["Hg", "2a", 0, 0, 0], ["Fe", "4i", 0.181, 0, 0.6303], ["Cl", "4i", 0.1769, 0, 0.2674], ["Cl", "4i", 0.3417, 0, 0.7554], ["Cl", "8j", 0.0918, 0.2348, 0.7483]], "relaxed_in": "r²SCAN+U+rVV10 (U = 2.5 eV on Fe)", "before_relaxation": {"source": "a calculated one from the Alexandria database", "space_group": "C2/m", "cell": {"a": 13.209, "b": 8.904, "c": 6.3, "beta": 95.18}, "sites": [["Hg", "2a", 0, 0, 0], ["Fe", "4i", 0.1821, 0, 0.6378], ["Cl", "4i", 0.173, 0, 0.2828], ["Cl", "4i", 0.3401, 0, 0.7519], ["Cl", "8j", 0.098, 0.1973, 0.7613]]}}, "notes_on_the_results": {"notes": ["Through its 6 Cl, Hg shares edges with 2 Fe, and corners with 2 Fe. Through its 4 Cl, Fe shares an edge with 1 Hg, and a corner with 1 Hg.", "The strongest bonds, judged by their lengths, form chains, and the shortest contact between those is Cl–Cl at 3.59 Å.", "Occupations of the d shells' natural orbitals, out of 1 for each spin, with U = 2.5 eV on Fe: Fe, majority 1.00 × 4, 0.99 and minority 0.26 × 2, 0.23, 0.13, 0.11."]}, "run_times": {"relaxation_and_ground_state": ["The learned potential PET-OMat, first guess at the structure, which DFT may not use (11 atoms): 11 s on 4 vCPUs (AMD EPYC).", "r²SCAN+U+rVV10 single point, 9 runs (11 atoms): from 14 s (24 k-points, light settings) to 27 s (36 k-points, spin-polarised, light settings) on 4 vCPUs (Intel Xeon), summing to 2.9 min.", "r²SCAN+U+rVV10 single point, 16 runs (spin-polarised, light settings): from 5 s (22 atoms, 15 k-points) to 21 s (22 atoms, 30 k-points) on 16 vCPUs, summing to 3.0 min.", "r²SCAN+U+rVV10 relaxation, 5 runs (spin-polarised): from 10 s (11 atoms, 30 k-points, 2 steps) to 62 s (22 atoms, 72 k-points, 5 steps) on 16 vCPUs (Intel Xeon), summing to 2.2 min.", "r²SCAN+U+rVV10 single point with band energies, 3 runs (22 atoms, spin-polarised): from 17 s (16 k-points, bands at 11 k-points) to 40 s (72 k-points, bands at 46 k-points) on 16 vCPUs (Intel Xeon), summing to 85 s.", "r²SCAN+U+rVV10+SOC single point with band energies (22 atoms, 16 k-points, bands at 11 k-points): 32 s on 16 vCPUs (AMD EPYC).", "Together these used 2.1 vCPU-hours."]}}